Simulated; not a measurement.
{"formula": "Zn4TeSe3", "space_group": "P-43m", "property": "point defect", "of": {"defect": "interstitial Se"}, "method": {"name": "r²SCAN+rVV10 supercell at one k-point, searched from several starting structures in PBEsol, corrected for its size, and set against HSE06's band edges, with the energies of the states that are stable or nearly so from a larger supercell of 96 atoms", "program": "VASP 6.6.1, with our DFT code for the band edges and the permittivity, and pydefect 0.10.1 for the correction", "known_error": "This sort of defect wasn't checked systematically, but donors' levels deeper than 0.1 eV were 0.4 eV from measured ones on average, and anion vacancies' 0.6 eV; formation energies were 0.5 eV off for Schottky and Frenkel pairs, nearly all in halides, and a like calculation of neutral oxygen vacancies was 0.8 eV off; those tests had no larger supercell."}, "notes": ["Charges from +4 to −2 were calculated, in a supercell of 48 atoms whose images lie 10.0 Å apart. There, at one mean-value k-point, away from Γ, VASP relaxed 38 defect structures with PBEsol, and then, with r²SCAN+rVV10, the best at each charge that the defect held. A relaxation stops, often at its first step in the second functional, once it is predicted to gain under 4 meV more in the first or 8 meV in the second, and that gain is counted. One that runs out of steps may have up to 50 meV left. The size correction (after Kumagai and Oba) uses a static permittivity of 9.7.", "The remaining notes are on the crystal's structure and ground state.", "The gap in r²SCAN+rVV10 is typically 20 to 30% too narrow, by our tests.", "With spin–orbit coupling a gap in r²SCAN+rVV10 is usually too narrow, so it needn't be nearer the real one than the gap without."], "caution": "Some of these results are doubtful; see the notes after them.", "values": {"host_band_gap_eV": 2.13, "stable_charges": [1, 0, -2], "transition_levels": [{"charges": "+1/0", "above_valence_band_eV": 0.15, "below_conduction_band_eV": 1.98}, {"charges": "0/-2", "above_valence_band_eV": 2.11, "below_conduction_band_eV": 0.02}], "formation_energy_with_fermi_level_at_valence_band_top_eV": {"+2": 2.38, "+1": 2.23, "0": 2.38, "-1": 4.85, "-2": 6.59}, "formation_energy_with_fermi_level_in_mid_gap_eV": 2.38, "growth_for_these_energies": {"favours_the_defect": "most", "chemical_potentials_from_elements_at_0_K_eV": {"Se": -0.59}, "in_equilibrium_with": ["the phases into which the crystal would decompose, in its place", "elemental Te", "solid ZnSe from the Materials Project"]}, "opposite_growth": {"chemical_potentials_from_elements_at_0_K_eV": {"Se": -1.66}, "in_equilibrium_with": ["the phases into which the crystal would decompose, in its place", "elemental Zn", "solid ZnTe from the Materials Project"], "adds_to_formation_energy_eV": 1.07}, "unpaired_electrons": {"+1": 1, "0": 0, "-2": 0}, "capture_of_a_carrier": {"charge_before": -2, "captures": "hole", "zero_phonon_line_eV": 1.74, "relaxation_energy_eV": 0.73, "mean_phonon_energy_meV": 10, "huang_rhys_factor": 70.4, "classical_barrier_to_nonradiative_capture_eV": 0.35, "emission_peak_if_radiative_eV": 1.01, "emission_width_at_300_K_eV": 0.46}}, "structure": {"cell": {"a": 5.754}, "sites": [["Zn", "4e", 0.2591, 0.2591, 0.2591], ["Te", "1a", 0, 0, 0], ["Se", "3c", 0, 0.5, 0.5]], "relaxed_in": "r²SCAN+rVV10", "starting_structure": "an ordered model of a disordered alloy, made by putting other elements into a structure from the Materials Project or the Crystallography Open Database and relaxing it with the learned potential PET-OMat"}, "ground_state": {"method": "r²SCAN+rVV10", "program": "our DFT code", "energy_above_hull_meV_per_atom": 20, "magnetic_order": "none"}, "notes_on_the_results": {"notes": ["Aligned by the mean electrostatic potential, HSE06's valence-band top lies 0.30 eV below r²SCAN+rVV10's, and its conduction-band bottom 0.26 eV above r²SCAN+rVV10's, whose gap is 1.57 eV with the supercell's settings. These values leave out spin–orbit coupling, which narrows the ground state's gap by 0.17 eV. Unless it is said below, a deep level stays put while those edges move, so its depth changes by that edge's shift.", "With r²SCAN+rVV10, VASP also relaxed the states that are stable or nearly so in a larger supercell, of 96 atoms whose images lie 14.1 Å apart, and corrected them likewise. That changed their energies by +0.01 eV at +2, −0.01 eV at +1, +0.06 eV at 0, 0.00 eV at −1 and −0.16 eV at −2. The results include those changes, while the structures, the relaxation that follows a capture and any other state's energy are the first cell's. Counting from the valence-band top, the first cell alone gave (+1/0) at 0.07 eV.", "The level (0/−2) takes more than one electron at once (negative U), and there the charge −1 lies 0.37 eV higher.", "At a charge of −2, it has 4 Zn at 2.36 Å. At a charge of 0, it has 1 Se at 2.31 Å and 2 Zn at 2.38 to 2.42 Å, and one Se atom has moved 1.2 Å away from it. At a charge of +1, with one unpaired electron and 57% of the atoms' spin on two Se, it has 1 Se at 2.27 Å and 2 Zn at 2.41 to 2.53 Å, and one Se atom has moved 1.1 Å away from it.", "At a charge of +2 it or the atoms near it can rearrange, but the best such structure that was found misses being stable by 0.15 eV where it comes nearest: it has 1 Se at 2.25 Å and 2 Zn at 2.56 to 2.68 Å, and one Se atom has moved 0.8 Å away from it.", "These energies put the crystal 20 meV per atom above its competing phases of other formulas, which is within the functional's error, so it is taken as level with them, which narrows the chemical potentials' range or fixes them. From its element at 0 K, whatever else that would form, it costs 0.59 eV less.", "At a charge of −2 the defect can capture a hole from the valence-band top, which frees 1.74 eV. The atoms then move, by 18.4 amu^½ Å in mass-weighted distance, and give 0.73 eV to phonons, so the emission peaks at 1.01 eV. Of that relaxation, 0.09 eV is the correction for the cell's size, mostly for the ions' polarisation beyond it. The motion and its forces are only those within the cell. By the forces that set off that motion, the phonons' mean energy is 10 meV, and so the Huang–Rhys factor is 70. That makes the band 0.20 eV wide at half its height in the cold, and 0.46 eV at 300 K. The two states' parabolas cross 0.35 eV up, which is the classical barrier to capture without light. Any error in HSE06's gap passes into these energies. This capture is at the level (−1/−2), 1.74 eV above the valence-band top and 0.39 eV below the conduction-band bottom. That isn't among the levels above, since the state at a charge of −1 misses being stable by 0.37 eV where it comes nearest. In that state, with one unpaired electron and 62% of the atoms' spin on two Se, it has 3 Zn at 2.34 to 2.63 Å and 1 Se at 2.66 Å, and one Se atom has moved 1.0 Å away from it. Stiff modes rule the phonons' mean energy, so the Huang–Rhys factor is a lower bound. In our tests in GaN, this method's emission peaks were 0.15 to 0.9 eV too low.", "That near the conduction-band bottom, and at so high a charge, (0/−2) may not lie in the gap at all, given the error of the correction for the cell's size.", "With the Fermi level at the valence-band top, the formation energy is 4.37 eV at a charge of +4 and 3.34 eV at +3. By these runs those charges are never stable, and in a larger cell the defect may not keep them.", "The level (+1/0) lies inside r²SCAN's own valence band, and would leave the gap if it moved with that edge to HSE06's. The level (0/−2) lies inside r²SCAN's own conduction band, and would leave the gap if it moved with that edge to HSE06's. Each charge's spin was chosen in PBEsol, at a k-point that splits degenerate levels, so a higher one may be the true one. Only its likeliest places were calculated, so a lower one may have been missed. Only the nearest neighbours are listed, so longer bonds may be left out."]}, "run_times": {"this_property": ["Our DFT code, r²SCAN single point, 2 runs (8 atoms): 8 s (54 k-points) and 8 s (256 k-points) on 4 vCPUs (AMD EPYC).", "Our DFT code, r²SCAN single point with band energies, 3 runs (8 atoms): from 7 s (54 k-points, bands at 3 k-points) to 10 s (54 k-points, bands at 36 k-points) on 4 vCPUs (AMD EPYC), summing to 25 s.", "Our DFT code, HSE06 single point (8 atoms, 54 k-points): 17 s on 16 vCPUs (AMD EPYC).", "Our DFT code, r²SCAN DFPT Γ-point phonons, permittivity and Born charges with their ground state (8 atoms, 5×5×5 k-mesh, 7×7×7 k-mesh for the density and further k-points of its own for the field's response): 40 s on 16 vCPUs (AMD EPYC).", "pydefect, finite-size charge corrections, 45 runs: 2 to 6 s each on 4 vCPUs (AMD EPYC), summing to 1.8 min.", "Its runs, timed or not, include those on the perfect crystal, and any on an element, but not those behind its hull of competing phases."]}}